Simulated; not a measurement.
{"formula": "Y2NiIr3Si4", "space_group": "P-4m2", "property": "magnetic ground state among collinear orders", "method": {"name": "r²SCAN", "program": "dft", "known_error": "On metals of V to Ni other than oxides and halides in our tests, it told rightly whether a magnet has a net moment or is an antiferromagnet in 82 of 96, made strong magnets' net moments 14% too large on average, and gave moments to 13 of 22 that have no magnetic order. Its competing phases and elements may have used any of our builds. Put on one zero, their energies agreed within 0.13 meV per atom in nine of ten, but about one magnetic run in fifty ended in another state."}, "notes": ["The moments are spins alone, and a site's is that within a sphere whose radius is about 0.4 of its atom's shortest bond.", "A label such as Ir1 counts that element's sites, in the structure's order.", "The values with spin–orbit coupling rest on a further run, with no atom moved and the spins started along c. All the others leave it out.", "The polarisation is averaged over about 0.1 eV.", "Moments that are too large can reverse the polarisation's sign, as they do in iron.", "In our tests r²SCAN made most magnetic metals' net moments too large, a few by over half. A weak moment can be several times too large, and even a large one may not be real."], "caution": "Some of these results are doubtful; see the notes after them.", "structure": {"cell": {"a": 4.061, "c": 9.877}, "sites": [["Y", "2g", 0, 0.5, 0.2513], ["Ni", "1a", 0, 0, 0], ["Ir", "1b", 0.5, 0.5, 0], ["Ir", "2g", 0, 0.5, 0.6309], ["Si", "1c", 0.5, 0.5, 0.5], ["Si", "1d", 0, 0, 0.5], ["Si", "2g", 0, 0.5, 0.8713]], "relaxed_in": "r²SCAN", "starting_structure": "a calculated one from the Alexandria database"}, "values": {"magnetic_order": "ferromagnetic", "kind_of_order_is_decided_in_this_method": false, "net_moment_μB_per_formula_unit": 0.48, "magnetisation_T": 0.035, "site_moments_μB": {"Ni": 0.36, "Ir1": 0.12}, "spin_polarisation_at_fermi_level_percent": 7, "with_spin_orbit": {"sizes_of_spin_moments_μB": {"Ni": 0.34}, "net_spin_moment_μB_per_formula_unit": 0.46}, "without_it_on_the_same_k_points": {"sizes_of_spin_moments_μB": {"Ni": 0.33}, "net_spin_moment_μB_per_formula_unit": 0.45}, "list_of_orders": [{"order": "spins opposed in none of the Ni–Ni pairs at 4.06 Å and all at 9.90 Å", "energy_meV_per_magnetic_atom": -3.0}, {"order": "spins opposed in all of the Ni–Ni pairs at 4.06 Å and all at 9.90 Å", "energy_meV_per_magnetic_atom": -0.3}, {"order": "parallel spins", "energy_meV_per_magnetic_atom": 0}, {"order": "spins opposed in all of the Ni–Ni pairs at 4.06 Å and none at 9.90 Å", "energy_meV_per_magnetic_atom": 3.1}]}, "ground_state": {"method": "r²SCAN", "program": "dft", "energy_above_hull_meV_per_atom": 62}, "notes_on_the_results": {"notes": ["By their coarse meshes of k-points, the list's energies can be several meV off.", "The magnetic order is undecided, since the lowest states are too close to rank with confidence. One of them has opposed spins and no net moment, and the values are for another. DFT often gives a metal weak moments that the real one lacks, so this one's may not be real.", "This is the lowest state found from eight collinear starts. The list's distances and energies, per Ni, are from rougher runs with fewer k-points, on the structure relaxed from parallel spins. With the two compared states relaxed and with the full k-points, the best other state lies 0.7 meV per Ni higher. The list leaves out the state without moments, which lies at +18.2."]}}